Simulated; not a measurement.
{"formula": "Y2Cu", "space_group": "Pnma", "property": "electric field gradients and quadrupole couplings", "method": {"name": "r²SCAN", "program": "dft", "known_error": "In our tests on 74 crystals, 83 quadrupole couplings of various elements lay typically 10% from the measured ones, and within 25% four times in five, though small ones can be far off."}, "notes": ["The gradients are for atoms at rest. Vzz is the tensor's principal value of largest size. A coupling is the size of eQVzz/h, for the isotope's tabulated quadrupole moment Q (Stone, IAEA, INDC(NDS)-0833, 2021). A site's number counts its element's sites in the structure's order."], "caution": "Some of these results are doubtful; see the notes after them.", "structure": {"cell": {"a": 6.931, "b": 4.95, "c": 8.67}, "sites": [["Y", "4c", 0.0148, 0.25, 0.1708], ["Y", "4c", 0.14, 0.25, 0.5885], ["Cu", "4c", 0.2417, 0.25, 0.9035]], "relaxed_in": "r²SCAN", "starting_structure": "a calculated one from the Alexandria database"}, "values": {"sites": {"Y1": {"Vzz_1e21_V_per_m2": -2.37, "asymmetry": 0.35}, "Y2": {"Vzz_1e21_V_per_m2": -3.33, "asymmetry": 0.64}, "Cu": {"Vzz_1e21_V_per_m2": -3.64, "asymmetry": 0.77, "Vzz_axis": "along b", "isotope": "63Cu", "quadrupole_coupling_size_MHz": 19.4, "highest_NQR_line_MHz": 10.6}}}, "ground_state": {"method": "r²SCAN", "program": "dft", "energy_above_hull_meV_per_atom": 3, "magnetic_order": "none"}, "notes_on_the_results": {"notes": ["By Löwdin's projections, Cu's d orbitals hold 9.66 electrons, and dxy + dx²−y² − (dxz + dyz)/2 − dz² is +0.01, with z along the axis of Vzz. These counts move charge from anions to cations, so they compare only between sites with like neighbours, and to about 0.03 electron. A positive imbalance makes Vzz more positive, but uneven p orbitals, which aren't counted, often outweigh it.", "At Y1 and Y2, a coarser mesh of k-points may change the gradient by up to a quarter, or by 0.04 × 10²¹ V/m² where it is small."]}, "run_times": {"this_property": ["r²SCAN single point with electric field gradients (12 atoms, 630 k-points): 17 s on 16 vCPUs (AMD EPYC).", "r²SCAN single point with electric field gradients (12 atoms, 280 k-points): 25 s on 4 vCPUs (AMD EPYC).", "r²SCAN single point (12 atoms, 280 k-points): 56 s on 4 vCPUs (AMD EPYC).", "Together these used 9.9 vCPU-minutes."]}}